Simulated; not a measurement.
{"formula": "CrNi6Rh2", "space_group": "C2/m", "property": "plasma frequency and Fermi velocity", "method": {"name": "r²SCAN", "program": "The DFT code and BoltzTraP2 26.3.1", "known_error": "In our tests on 28 metals, its plasma frequencies missed the measured ones by 13% in the median and were mostly too high, most of all in the magnets Fe and FeSn, at 1.7 and 2.6 times the measured."}, "notes": ["BoltzTraP2 interpolated the bands from 4302 irreducible k-points. The sums over the Fermi surface are at 300 K, without spin–orbit coupling. The plasma frequency is Drude's, unscreened. All electrons are taken to have one mean free path λ, which isn't calculated. Correlations that make electrons heavier are left out.", "These are the figures of the magnetic order that is given, and can change much with that order.", "The remaining notes are on the crystal's structure and ground state.", "r²SCAN puts the magnetic metals Cr, Fe and Co too low in energy beside many of their compounds, so one that has been made can seem unstable, most of all where that element is among its competing phases.", "r²SCAN can give a metal moments that are too large, or that the real one lacks, and can choose the wrong order."], "structure": {"cell": {"a": 10.817, "b": 3.562, "c": 5.717, "beta": 108.56}, "sites": [["Cr", "2a", 0, 0, 0], ["Ni", "4i", 0.1151, 0, 0.6734], ["Ni", "4i", 0.2251, 0, 0.3347], ["Ni", "4i", 0.3275, 0, 0.9992], ["Rh", "4i", 0.4439, 0, 0.6707]], "relaxed_in": "r²SCAN", "starting_structure": "a calculated one from the Alexandria database"}, "values": {"plasma_frequency_eV": 4.5, "rms_fermi_velocity_1e5_m_per_s": 2.99, "resistivity_times_mean_free_path_1e-16_ohm_m2": 8.38, "lowest_plasma_frequency_eV": 4.01, "highest_plasma_frequency_eV": 4.92, "resistivity_times_mean_free_path_along_best_axis_1e-16_ohm_m2": 7.15, "resistivity_times_mean_free_path_along_worst_axis_1e-16_ohm_m2": 10.2, "spin_polarisation_of_current_percent": -6}, "ground_state": {"method": "r²SCAN", "program": "dft", "energy_above_hull_meV_per_atom": 50, "magnetic_order": "ferrimagnetic"}, "notes_on_the_results": {"notes": ["The plasma frequency is 4.92 eV along b, 4.53 at 17° from [101] and 4.01 at 19° from [10−1], with a root mean square of 4.50.", "The resistivity times λ is 7.15 × 10⁻¹⁶ Ω m² along b, 8.33 at 29° from the normal to the ab plane and 10.2 at 6° from [10−1], with a harmonic mean of 8.38.", "The mean plasma frequency is 3.09 eV for the majority spin and 3.27 eV for the minority spin, which add in squares. In these sums the two spins have 0.18 and 0.82 states per eV and atom, with root-mean-square velocities of 4.81 and 2.40 × 10⁵ m/s. With one relaxation time, the current's spin polarisation is 6%, in favour of the minority spin."]}, "run_times": {"this_property": ["r²SCAN single point with band energies, 20 runs (9 atoms, 960 k-points, spin-polarised): from 20 s (bands at 431 k-points) to 45 s (bands at 320 k-points) on 16 vCPUs, summing to 11 min.", "BoltzTraP2, band interpolation and Boltzmann transport, 3 runs (9 atoms, 19 bands): from 11 s (221 irreducible k-points) to 22 s (1,513 irreducible k-points) on 4 vCPUs (AMD EPYC), summing to 45 s.", "BoltzTraP2, band interpolation and Boltzmann transport (9 atoms, 19 bands, 4,302 irreducible k-points): 2.7 min on 32 vCPUs (AMD EPYC).", "Together these used 4.4 vCPU-hours."]}}